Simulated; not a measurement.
{"formula": "BaGaF5", "space_group": "C2/c", "property": "refractive index and optical absorption", "method": {"name": "r²SCAN by independent particles, moved to HSE06's gap, without excitons, local fields, phonons or spin–orbit coupling", "program": "dft", "known_error": "In our tests on 54 crystals with direct gaps over 1.2 eV, it missed the refractive index measured below the gap by 3% on average, while Abbe numbers were about a quarter too high, and absorption near the edge was often only half the measured."}, "notes": ["The onsets rest on HSE06's gap, which is too narrow in such halides, and leave out excitons, which lower a real edge and so take back part of that error. In our tests on five, that gap lay from 1.5 eV under the measured edge of absorption to 0.3 above it.", "The remaining notes are on the crystal's structure and ground state.", "The gap of a halide in r²SCAN is typically 25 to 35% too narrow, by our tests."], "caution": "The crystal's structure or ground state is in some doubt; see the notes after the results.", "values": {"refractive_index_at_long_wavelengths": 1.45, "electronic_permittivity": 2.09, "refractive_index_at_589_nm": 1.45, "birefringence_at_long_wavelengths": 0.003, "birefringence_at_589_nm": 0.003, "abbe_number": 95, "onset_of_direct_absorption_at_1_per_μm_eV": 8.71, "onset_above_band_gap_eV": 0.47, "onset_of_direct_absorption_at_10_per_μm_eV": 9.24, "direct_absorption_at_589_nm_per_μm": 0, "efficiency_of_an_ideal_solar_cell_0.5_μm_thick_by_direct_absorption_percent": 0.0}, "structure": {"cell": {"a": 9.382, "b": 6.707, "c": 8.035, "beta": 114}, "sites": [["Ba", "4e", 0, 0.4619, 0.25], ["Ga", "4a", 0, 0, 0], ["F", "4e", 0, 0.0459, 0.25], ["F", "8f", 0.0644, 0.2678, 0.0043], ["F", "8f", 0.2019, 0.087, 0.605]], "relaxed_in": "r²SCAN", "starting_structure": "a calculated one from the Alexandria database"}, "ground_state": {"method": "r²SCAN", "program": "dft", "energy_above_hull_meV_per_atom": 82, "magnetic_order": "none"}, "notes_on_the_results": {"notes": ["Every transition is moved up by 1.45 eV, which makes the least direct gap 8.27 eV, as in HSE06. The band gap in HSE06 is 8.24 eV, and without phonons nothing is absorbed between the two.", "The transition across r²SCAN's least direct gap, at Γ, is forbidden or nearly so: its Kane energy 2|p|²/m is under 0.01 eV. The first transition at that point whose mean Kane energy is 1 eV or more lies 0.48 eV higher.", "Direct absorption that is under 1 per μm, but can still matter in a thick piece, begins at the least direct gap of 8.27 eV.", "Some polarisation reaches 1 per μm at 8.59 eV, and at 8.87 eV all of them do, a spread of 0.28 eV. The first polarisation lies nearly perpendicular to the ab plane and the last nearly perpendicular to the bc plane, 71° apart.", "Up to 15 eV, the mean ε₂, smoothed by 0.1 eV, has a peak of 2.0 at 13.9 eV.", "The remaining notes are on the crystal's structure and ground state.", "Started from a learned potential's guess instead, DFT relaxes the crystal into another form, with space group C2/c and 14.34 Å³ per atom, which is 4 meV per atom lower.", "The crystal lies 82 meV per atom above another structure of this formula, a measured one (COD 1529817) in space group P2_12_12_1."]}, "run_times": {"this_property": ["HSE06 single point with band energies (14 atoms, 30 k-points, bands at 4 k-points): 13 s on 16 vCPUs (AMD EPYC).", "r²SCAN single point with independent-particle optics (14 atoms, 75 k-points, 123 bands, k·p interpolation between the k-points): 77 s on 4 vCPUs (Intel Xeon).", "r²SCAN single point with independent-particle optics (14 atoms, 75 k-points, 1 k-point for the optics, 45 empty bands): 15 s on 4 vCPUs (AMD EPYC).", "Together these used 9.6 vCPU-minutes."]}}